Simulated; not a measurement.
{"formula": "AcMgAgP2", "space_group": "P3m1", "property": "relaxed structure and formation energy", "method": {"name": "r²SCAN", "program": "dft", "known_error": "On compounds other than oxides and halides in our tests, it missed measured formation enthalpies by 0.06 eV per atom and volumes by 1.6% on average."}, "notes": ["A learned potential took the relaxation's first steps, and DFT finished it. No distortion of lower symmetry was looked for, except any that an order of spins or orbitals brings, so the crystal may be unstable against one.", "The values with spin–orbit coupling rest on a further run, with no atom moved. All the others leave it out.", "The hull is built from a list of measured and predicted phases of these elements, in the same method. Most of those were relaxed by a learned potential and then loosely by DFT, which in a few left the potential's cell as it was.", "In our tests the cohesive energies of 22 transition metals missed by 0.4 eV per atom on average, and a compound carries its elements' errors in proportion.", "A label such as P1 counts that element's sites, in the structure's order.", "Our list of phases has no other structure of this formula, so none was compared.", "Actinium has no stable isotope, so this crystal is radioactive."], "structure": {"cell": {"a": 4.348, "c": 7.166}, "sites": [["Ac", "1a", 0, 0, 0], ["Mg", "1b", "1/3", "2/3", 0.4037], ["Ag", "1c", "2/3", "1/3", 0.6499], ["P", "1b", "1/3", "2/3", 0.7619], ["P", "1c", "2/3", "1/3", 0.2733]], "relaxed_in": "r²SCAN", "before_relaxation": {"source": "a calculated one, made by putting other elements into a structure from the Materials Project or the Crystallography Open Database and relaxing it with the learned potential PET-OMat", "space_group": "P3m1", "cell": {"a": 4.369, "c": 7.128}, "sites": [["Ac", "1a", 0, 0, 0], ["Mg", "1b", "1/3", "2/3", 0.4029], ["Ag", "1c", "2/3", "1/3", 0.6474], ["P", "1b", "1/3", "2/3", 0.7655], ["P", "1c", "2/3", "1/3", 0.2709]]}}, "values": {"formation_energy_eV_per_atom": -1.006, "energy_above_hull_meV_per_atom": 0, "cohesive_energy_eV_per_atom": 3.98, "band_gap_eV": 1.08, "gap_is_direct": false, "least_direct_gap_eV": 1.73, "density_g_per_cm3": 5.96, "volume_Å3_per_atom": 23.47, "magnetic_order": "none", "formation_energy_with_spin_orbit_eV_per_atom": -1.004, "band_gap_with_spin_orbit_eV": 1.07, "least_direct_gap_with_spin_orbit_eV": 1.71, "dimensions_of_bonding": 3, "is_polar": true, "nearest_neighbours_Å": {"Mg–P": 2.57, "Ag–P": 2.64, "Ac–P": 3.04}, "neighbours": {"Ac": "6 P (3 at 3.04 and 3 at 3.18 Å) and 3 Ag at 3.55 Å [AcP₆ octahedron]", "Mg": "4 P (1 at 2.57 and 3 at 2.68 Å) and 3 Ag at 3.07 Å [MgP₄ tetrahedron]", "Ag": "4 P (3 at 2.64 and 1 at 2.70 Å), 3 Mg at 3.07 Å and 3 Ac at 3.55 Å [AgP₄ tetrahedron]", "P1": "1 Mg at 2.57 Å, 3 Ag at 2.64 Å and 3 Ac at 3.04 Å", "P2": "3 Mg at 2.68 Å, 1 Ag at 2.70 Å and 3 Ac at 3.18 Å"}, "shortest_distances_of_other_pairs_Å": {"Ac–Mg": 3.83}, "lowest_mixture_of_other_formulas": [{"formula": "Ac2AgP3", "space_group": "Pnma", "share_of_atoms": 0.4, "formation_energy_eV_per_atom": -1.207, "structure_is_by_analogy": true}, {"formula": "Mg3P2", "space_group": "Ia-3", "share_of_atoms": 0.333, "formation_energy_eV_per_atom": -0.824, "structure_is_from": "the Materials Project"}, {"formula": "AcP", "space_group": "Fm-3m", "share_of_atoms": 0.133, "formation_energy_eV_per_atom": -1.75, "structure_is_by_analogy": true}, {"formula": "Ag", "share_of_atoms": 0.133}], "energy_above_that_mixture_meV_per_atom": -15}, "notes_on_the_results": {"notes": ["Through its 6 P, Ac shares edges with 6 Ac, 3 Mg and 3 Ag, and corners with 6 Mg and 6 Ag. Through its 4 P, Mg shares edges with 3 Ac and 3 Ag, and corners with 6 Ac and 6 Mg (Mg–P–Mg 109°). Through its 4 P, Ag shares edges with 3 Ac and 3 Mg, and corners with 6 Ac and 6 Ag (Ag–P–Ag 111°).", "The formation energy is relative to fcc Ac, hcp Mg, fcc Ag and black P (measured enthalpies usually start from red P or else from white P, which lies higher).", "The relaxed crystal is itself among the listed phases, one from our own calculations.", "No moments survive from a start with parallel spins.", "The band gap is indirect, from Γ to L. The least direct gap lies at L.", "At its size, the gap in r²SCAN is typically 20 to 40% too narrow, by our tests, and can be under half the real one."]}, "run_times": {"relaxation_and_ground_state": ["r²SCAN single point, 3 runs (5 atoms): from 3 s (75 k-points) to 20 s (108 k-points, spin-polarised) on 4 vCPUs, summing to 39 s.", "r²SCAN relaxation (5 atoms, 108 k-points, 6 steps): 40 s on 4 vCPUs (Intel Xeon 6975P-C).", "r²SCAN single point with band energies, 2 runs (5 atoms, 108 k-points): 7 s (bands at 32 k-points) and 18 s (bands at 69 k-points) on 4 vCPUs.", "r²SCAN+SOC single point with band energies (5 atoms, 75 k-points, bands at 9 k-points): 16 s on 4 vCPUs (AMD EPYC 9R45).", "Together these used 8.0 vCPU-minutes."]}}